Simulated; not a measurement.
{"formula": "BaSr4U3O14", "space_group": "Cmce", "property": "refractive index and optical absorption", "method": {"name": "r²SCAN by independent particles, moved to HSE06's gap, without excitons, local fields, phonons or spin–orbit coupling", "program": "dft", "known_error": "In our tests on 54 crystals with direct gaps over 1.2 eV, it missed the refractive index measured below the gap by 3% on average, while Abbe numbers were about a quarter too high, and absorption near the edge was often only half the measured."}, "notes": ["With an empty 5f shell, the real absorption can begin far under HSE06's gap. UO₃'s begins about 1 eV under it (Wei et al., Chem. Sci. 16, 6744, 2025), and uranyl salts absorb from 2.5 eV (Skrodzki et al., Sci. Rep. 8, 11629, 2018), though our HSE06 gives UO₂F₂ a gap of 5.0 eV. If p, d or f levels of uranium form a band edge, spin–orbit coupling mixes them, which can brighten a weak or forbidden transition, though not one that parity forbids. r²SCAN misplaces the f levels of uranium, so the transitions from or to them are unreliable.", "The onsets share the error of HSE06's gap. In our three tests on gaps that end in an empty f level, HSE06 without spin–orbit coupling lay 0 to 1.1 eV above the measured optical gap.", "The remaining notes are on the crystal's structure and ground state.", "Where empty 5f levels set the gap, that in r²SCAN can be far narrower than a hybrid functional's, and we haven't tested it against measurement.", "With spin–orbit coupling a gap in r²SCAN is usually too narrow, so it needn't be nearer the real one than the gap without."], "caution": "Some of these results are doubtful; see the notes after them.", "structure": {"cell": {"a": 11.394, "b": 11.399, "c": 11.001}, "sites": [["Ba", "4a", 0, 0, 0], ["Sr", "8e", 0.25, 0.0212, 0.25], ["Sr", "8f", 0, 0.2487, 0.2755], ["U", "4b", 0.5, 0, 0], ["U", "8c", 0.25, 0.25, 0], ["O", "8f", 0, 0.0651, 0.6632], ["O", "16g", 0.1267, 0.12, 0.4254], ["O", "16g", 0.1407, 0.1736, 0.1241], ["O", "16g", 0.1701, 0.1373, 0.8826]], "relaxed_in": "r²SCAN", "starting_structure": "a calculated one from the Materials Project"}, "values": {"refractive_index_at_long_wavelengths": 1.95, "electronic_permittivity": 3.8, "refractive_index_at_589_nm": 1.99, "refractive_index_at_589_nm_by_polarisation": {"along a": 1.98, "along b": 2.0, "along c": 2.0}, "birefringence_at_long_wavelengths": 0.025, "birefringence_at_589_nm": 0.022, "abbe_number": 31, "onset_of_direct_absorption_at_1_per_μm_eV": 4.4, "onset_above_band_gap_eV": 0.42, "onset_of_direct_absorption_at_10_per_μm_eV": 4.9, "direct_absorption_at_589_nm_per_μm": 0, "efficiency_of_an_ideal_solar_cell_0.5_μm_thick_by_direct_absorption_percent": 0.0}, "ground_state": {"method": "r²SCAN", "program": "dft", "energy_above_hull_meV_per_atom": 0, "magnetic_order": "none"}, "notes_on_the_results": {"notes": ["Every transition is moved up by 1.69 eV, which makes the least direct gap 3.98 eV, as in HSE06. That is also its band gap.", "The transition across r²SCAN's least direct gap, at Γ, is forbidden or nearly so: its Kane energy 2|p|²/m is under 0.01 eV. The first transition at that point whose mean Kane energy is 1 eV or more lies 2.10 eV higher.", "Direct absorption that is under 1 per μm, but can still matter in a thick piece, begins at the least direct gap of 3.98 eV.", "The polarisations' onsets lie close together: their spread, from where one reaches 1 per μm to where all do, is 0.08 eV.", "Up to 11 eV, the mean ε₂, smoothed by 0.1 eV, has peaks of 2.9 at 5.4 eV, 3.9 at 8.3 eV and 4.1 at 9.6 eV.", "Spin–orbit coupling, which is left out, narrows the least direct gap by 0.42 eV, and may move the onsets by as much.", "The remaining notes are on the crystal's structure and ground state.", "The ground state's band edges weren't searched for again with spin–orbit coupling, so its gap with that may be too wide."]}, "run_times": {"this_property": ["HSE06 single point with band energies (44 atoms, 16 k-points, bands at 3 k-points): 4.4 min on 32 vCPUs (AMD EPYC).", "r²SCAN single point with independent-particle optics (44 atoms, 32 k-points, 443 bands, k·p interpolation between the k-points): 2.6 min on 16 vCPUs (Intel Xeon).", "r²SCAN single point with independent-particle optics (44 atoms, 32 k-points, 1 k-point for the optics, 187 empty bands): 78 s on 16 vCPUs (Intel Xeon).", "Together these used 3.4 vCPU-hours."]}}